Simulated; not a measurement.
{"formula": "GaTeBr", "space_group": "Cmc2_1", "property": "relaxed structure and formation energy", "method": {"name": "r²SCAN+rVV10", "program": "dft", "known_error": "On layered crystals in our tests, it missed measured formation enthalpies by 0.08 eV per atom and volumes by 1.9% on average. Its competing phases and elements may have used any of our builds. Put on one zero, their energies agreed within 0.13 meV per atom in nine of ten, but about one magnetic run in fifty ended in another state."}, "notes": ["A learned potential took the relaxation's first steps, and DFT finished it. No distortion of lower symmetry was looked for, except any that an order of spins or orbitals brings, so the crystal may be unstable against one.", "The values with spin–orbit coupling rest on a further run, with no atom moved. All the others leave it out.", "The hull is built from a list of measured and predicted phases of these elements, in the same method. Most of those were relaxed by a learned potential and then loosely by DFT, which in a few left the potential's cell as it was.", "The formation energy is relative to α-Ga, trigonal Te and solid Br₂.", "The gap in r²SCAN+rVV10 is typically 20 to 30% too narrow, by our tests.", "With spin–orbit coupling a gap in r²SCAN+rVV10 is usually too narrow, so it needn't be nearer the real one than the gap without."], "values": {"formation_energy_eV_per_atom": -0.671, "energy_above_hull_meV_per_atom": 0, "cohesive_energy_eV_per_atom": 3.01, "band_gap_eV": 2.42, "gap_is_direct": false, "least_direct_gap_eV": 2.55, "density_g_per_cm3": 4.97, "volume_Å3_per_atom": 30.89, "magnetic_order": "none", "formation_energy_with_spin_orbit_eV_per_atom": -0.665, "band_gap_with_spin_orbit_eV": 2.2, "least_direct_gap_with_spin_orbit_eV": 2.3, "dimensions_of_bonding": 2, "is_polar": true, "nearest_neighbours_Å": {"Ga–Br": 2.33, "Ga–Te": 2.63}, "neighbours": {"Ga": "1 Br at 2.33 Å and 3 Te (1 at 2.63 and 2 at 2.65 Å) [GaBrTe₃ tetrahedron, angles 101 to 118°]", "Te": "3 Ga (1 at 2.63 and 2 at 2.65 Å)", "Br": "1 Ga at 2.33 Å"}, "lowest_mixture_of_other_formulas": [{"formula": "Ga3Te3Br", "space_group": "Pnma", "share_of_atoms": 0.424, "formation_energy_eV_per_atom": -0.544, "structure_is_from": "the Materials Project"}, {"formula": "GaBr3", "space_group": "P2_1/c", "share_of_atoms": 0.364, "formation_energy_eV_per_atom": -0.912, "structure_is_from": "the Materials Project"}, {"formula": "Ga2Te5", "space_group": "I4/m", "share_of_atoms": 0.212, "formation_energy_eV_per_atom": -0.288, "structure_is_from": "the Materials Project"}], "energy_above_that_mixture_meV_per_atom": -48}, "measured": ["Measured on GaTeBr (phase not stated): density 4.83 g/cm³."], "structure": {"cell": {"a": 4.091, "b": 15.188, "c": 5.965}, "sites": [["Ga", "4a", 0, 0.1909, 0], ["Te", "4a", 0, 0.3391, 0.2284], ["Br", "4a", 0, 0.0721, 0.2481]], "relaxed_in": "r²SCAN+rVV10", "before_relaxation": {"source": "a calculated one from the Open Quantum Materials Database", "space_group": "Cmc2_1", "cell": {"a": 4.165, "b": 16.879, "c": 6.044}, "sites": [["Ga", "4a", 0, 0.1941, 0], ["Te", "4a", 0, 0.3298, 0.2255], ["Br", "4a", 0, 0.0829, 0.2345]]}}, "notes_on_the_results": {"notes": ["Through its 3 Te and 1 Br, Ga shares corners with 6 Ga (Ga–Te–Ga 100 to 101°).", "The strongest bonds, judged by their lengths, form layers, and the shortest contact between those is Br–Br at 3.70 Å.", "Another structure of this formula, one built by analogy with a form of GaTeCl, in space group Pnnm, is level with the crystal, and has nearly the same volume.", "No moments survive from a start with parallel spins.", "The band gap is indirect, from Γ to a point near k = (0, 0.02, 0.38). The least direct gap lies at Γ. Here k is in the reciprocal axes of the conventional cell."]}, "run_times": {"relaxation_and_ground_state": ["The learned potential PET-MAD, first guess at the structure, which DFT may not use (6 atoms): 13 s on 4 vCPUs (Intel Xeon).", "r²SCAN+rVV10 single point, 2 runs (6 atoms): 5 s (36 k-points) and 23 s (48 k-points, spin-polarised) on 4 vCPUs.", "r²SCAN+rVV10 relaxation (6 atoms, 48 k-points, 9 steps): 29 s on 4 vCPUs (Intel Xeon).", "r²SCAN+rVV10 relaxation (6 atoms, 200 k-points, 5 steps): 11 s on 16 vCPUs (AMD EPYC).", "r²SCAN+rVV10 single point with band energies, 3 runs (6 atoms, 48 k-points): from 8 s (bands at 11 k-points) to 28 s (bands at 83 k-points) on 4 vCPUs, summing to 53 s.", "r²SCAN+rVV10+SOC single point with band energies (6 atoms, 36 k-points, bands at 11 k-points): 23 s on 4 vCPUs (Intel Xeon).", "r²SCAN+rVV10+SOC single point with band energies (6 atoms, 36 k-points, with a search for the band edges over many further k-points): 7 s on 16 vCPUs (AMD EPYC).", "Together these used 15 vCPU-minutes."]}}